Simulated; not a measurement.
{"material": "amorphous SiO₂/largely crystalline HfO₂ with an oxide layer of 75% Nd and 25% In", "family": "dipole layers between amorphous silica and largely crystalline hafnia", "design": {"dopant": "In", "codopant": "Nd", "share": 75}, "added_cations_1e14_per_cm2": {"In": 1.81, "Nd": 5.44}, "method": "Learned potentials made this structure. NEP89 quenched the two films, and PET-MAD relaxed them, and then, with every mass set to 25 u, melted the middle of the stack at 5000 K, held it at 3200 K for 4.5 ps, cooled it to 1400 K in 9 ps and then to 100 K, and relaxed it. r²SCAN in our DFT code at 500 eV (PAW, Γ point, dipole correction) then relaxed it for up to 12 steps, towards 0.12 eV/Å. Atoms tagged 0 stayed where the potentials put them, and those tagged 2 moved as one body. The undoped stacks' and crystalline oxides' values were calculated beforehand in our DFT code, with the same PAW files. A threshold shift is the vacuum step of a blank, which is the same stack with a layer of HfO₂, less this stack's. The learned potential is poor for open 4f shells, so it melted La in place of Nd, and only the DFT relaxation tells the two apart. There Nd is trivalent, with its 4f electrons held in the core, so their levels are left out of the gap.", "check_against_measurements": "This method missed its check: for six elements, differences between mean shifts were 0.32 V off, where 0.25 was allowed and predicting no change gives 0.44. That supports a large change's direction, and not its size. The other quantities are unchecked. No measured shift was compared for In. No measured shift was compared for Nd.", "limits": "There is no silicon channel, gate metal or fixed charge, and the layer was put at the interface by hand. The potentials have no explicit long-range electrostatics. PET-MAD's energies favour large dipoles more than r²SCAN's do, so it probably exaggerates differences between layers. The slab's free faces can set its gap. The melt's height is fixed by an assumed volume for each oxide, which the added thickness mostly repeats.", "note": "This is one small glass. Its step scatters from glass to glass by 0.6 to 1.2 V, depending on the layer, so only the mean of many is a prediction. A state's shares are as our DFT code divides it among the atoms, and another division would give other shares.", "caution": "Some of these results are doubtful; see the notes after them.", "zero_of_the_shifts": "The blank only adds HfO₂ to HfO₂, which should shift nothing, yet its vacuum step lies 0.26 ± 0.05 V from that of the stack with no layer, for an unknown cause. So the zero of these shifts is unsure by about that much, and those from the blank were mostly more negative than the measured ones.", "threshold_shift_of_all_cells_V": {"mean": -0.506, "standard_error": 0.07, "cells": 128, "mean_from_the_stack_with_no_layer": -0.242}, "r2SCAN": {"vacuum_step_hafnia_less_silica_eV": 0.046, "slab_gap_eV": 2.351, "highest_filled_state_shares": {"Si": 0.0, "O": 0.95, "Hf": 0.04, "Nd": 0.0, "In": 0.0}, "lowest_empty_state_shares": {"Si": 0.08, "O": 0.53, "Hf": 0.0, "Nd": 0.01, "In": 0.39}, "threshold_shift_V": -1.59, "largest_force_left_eV_per_angstrom": 0.15, "dopants": {"In": {"effective_coordination_number": 4.33, "oxygen_bond_angstrom": 2.136, "share_of_its_oxygens_on_Si": 0.7, "share_of_its_oxygens_on_Hf": 0.4}, "Nd": {"effective_coordination_number": 5.74, "oxygen_bond_angstrom": 2.411, "share_of_its_oxygens_on_Si": 0.46, "share_of_its_oxygens_on_Hf": 0.61}}, "Si_O_Si_bridges": 41, "oxygens_on_one_Si": 14, "O_O_bonds": 0}, "structure_from_the_learned_potentials": {"cell_angstrom": [10.5, 10.5, 29.0], "elements": "Si O Si Si Si O O O O Si O O Si O O O O O Si O O Si O O Si Si O Si O Si O O O O Si O O Si O Si O O O Si Si O Si Si Si O Si O O O Si O O O O O O O O Si O O O O O Si O O Hf O Hf O O O O O O Hf O O O Hf Hf O Hf O O Hf Hf Hf O O Hf O Hf O O Hf Hf Hf O Hf O O O Hf O O Hf Hf Hf O O O O O O Hf O O Hf O O O O O O O O O O Hf O O Hf Hf O O O O O O O Nd O In O In O Nd Nd O Nd O Nd O Nd O O O", "tags": "00001001110001000001110011011001110110111000011011000011100110111100100022121212221221212222211121112112212222112212212112211122222111111211111111111111111111111111", "positions_angstrom": [[8.664, 9.329, 6.351], [10.185, 8.838, 6.29], [7.684, 6.596, 6.204], [7.259, 2.282, 8.63], [8.807, 8.317, 11.273], [2.057, 10.131, 6.272], [5.978, 1.662, 7.836], [3.54, 5.86, 12.026], [5.347, 7.82, 11.979], [1.9, 1.801, 9.225], [9.453, 3.037, 5.357], [3.985, 9.291, 7.747], [4.941, 5.082, 6.377], [0.639, 0.696, 9.151], [10.035, 4.465, 7.606], [1.264, 8.725, 8.336], [8.048, 9.364, 7.871], [1.68, 3.224, 8.403], [7.469, 8.053, 8.67], [5.502, 10.497, 12.625], [3.732, 7.385, 9.879], [1.756, 10.044, 12.51], [6.226, 5.941, 5.861], [8.746, 0.332, 5.74], [5.417, 4.497, 9.347], [4.562, 6.681, 11.123], [8.416, 2.32, 7.514], [7.684, 2.481, 11.627], [4.658, 3.283, 9.955], [5.539, 1.998, 6.29], [4.389, 0.881, 6.02], [0.7, 7.097, 17.904], [1.882, 8.555, 13.226], [7.554, 1.762, 10.111], [3.386, 0.126, 7.061], [2.279, 2.024, 10.744], [0.182, 5.097, 9.908], [2.026, 5.938, 6.224], [6.336, 2.743, 12.417], [5.849, 9.351, 11.586], [7.015, 3.979, 8.907], [6.88, 1.986, 5.367], [7.811, 8.13, 5.602], [4.512, 8.522, 9.048], [0.859, 4.606, 8.52], [8.472, 1.349, 12.511], [9.727, 1.124, 13.538], [1.22, 8.806, 6.714], [2.899, 5.394, 13.456], [5.681, 5.69, 10.443], [9.922, 4.499, 5.977], [8.8, 5.603, 5.582], [1.813, 5.718, 7.825], [5.887, 7.891, 8.529], [2.613, 8.165, 14.618], [10.017, 2.586, 14.17], [8.092, 7.368, 10.055], [4.932, 5.23, 7.98], [3.539, 5.602, 5.759], [1.898, 9.667, 10.906], [0.308, 0.24, 12.714], [0.9, 5.006, 5.461], [5.085, 9.63, 10.153], [0.804, 9.65, 9.669], [9.933, 9.08, 10.36], [9.246, 7.356, 12.448], [4.967, 3.49, 6.066], [1.839, 7.519, 5.971], [2.813, 0.443, 13.353], [8.409, 1.913, 5.943], [7.998, 6.759, 7.818], [3.024, 1.074, 8.305], [6.19, 5.398, 22.117], [7.302, 3.648, 21.827], [4.554, 3.853, 15.829], [10.023, 0.145, 21.629], [0.516, 3.983, 17.814], [7.632, 1.898, 23.641], [8.637, 8.88, 19.848], [4.823, 1.895, 23.593], [10.022, 3.64, 21.625], [3.526, 0.145, 23.216], [1.341, 5.149, 13.34], [2.053, 0.144, 21.824], [7.303, 0.15, 21.827], [7.179, 9.025, 18.358], [0.938, 1.895, 22.106], [3.381, 5.26, 19.463], [0.94, 8.895, 22.109], [2.381, 8.896, 23.639], [2.381, 1.898, 23.632], [8.778, 3.645, 23.214], [0.94, 5.394, 22.107], [9.95, 3.825, 19.511], [5.675, 5.54, 15.793], [6.004, 7.277, 18.024], [6.191, 8.899, 22.115], [5.81, 0.128, 17.986], [9.813, 7.192, 19.48], [8.738, 5.516, 19.415], [4.774, 0.148, 21.633], [4.61, 7.057, 19.495], [1.975, 8.82, 18.077], [8.777, 0.147, 23.216], [7.634, 5.396, 23.643], [6.942, 1.881, 18.003], [10.075, 1.896, 23.585], [4.824, 5.396, 23.592], [2.052, 7.145, 21.825], [6.187, 1.898, 22.116], [3.006, 4.384, 16.768], [0.15, 1.871, 19.841], [3.526, 7.144, 23.217], [3.524, 3.645, 23.216], [9.946, 10.473, 19.495], [10.02, 7.144, 21.625], [4.824, 8.895, 23.588], [3.229, 10.336, 17.509], [2.381, 5.395, 23.638], [0.347, 10.104, 17.717], [1.615, 1.561, 15.794], [8.78, 7.145, 23.217], [7.634, 8.901, 23.642], [6.072, 1.996, 19.955], [1.929, 5.438, 18.088], [4.01, 8.971, 15.004], [4.773, 7.145, 21.632], [10.076, 5.393, 23.582], [4.773, 3.645, 21.633], [2.053, 3.647, 21.82], [10.076, 8.89, 23.585], [6.902, 8.893, 16.051], [3.37, 8.866, 19.625], [5.901, 8.895, 19.976], [9.199, 0.131, 14.752], [4.375, 0.151, 19.428], [0.755, 5.452, 19.971], [7.302, 7.149, 21.832], [4.621, 3.595, 19.569], [3.131, 0.499, 15.561], [5.569, 3.476, 17.711], [0.753, 8.866, 19.931], [7.419, 2.026, 16.073], [1.61, 8.616, 15.807], [3.133, 6.623, 14.559], [4.614, 1.787, 15.361], [8.631, 7.616, 17.732], [7.577, 5.416, 17.349], [8.511, 3.903, 11.437], [8.65, 5.175, 9.742], [8.367, 0.376, 18.246], [5.131, 7.543, 16.112], [3.348, 7.174, 17.664], [9.675, 5.026, 13.427], [4.122, 2.218, 12.044], [5.84, 5.388, 19.995], [9.596, 8.221, 15.749], [9.044, 6.012, 15.427], [6.723, 0.403, 14.665], [7.504, 9.286, 11.504], [10.111, 1.927, 16.547], [3.769, 4.098, 13.912], [3.499, 1.944, 19.494], [8.468, 3.172, 18.297]]}, "structure_after_r2SCAN": {"cell_angstrom": [10.5, 10.5, 29.0], "elements": "Si O Si Si Si O O O O Si O O Si O O O O O Si O O Si O O Si Si O Si O Si O O O O Si O O Si O Si O O O Si Si O Si Si Si O Si O O O Si O O O O O O O O Si O O O O O Si O O Hf O Hf O O O O O O Hf O O O Hf Hf O Hf O O Hf Hf Hf O O Hf O Hf O O Hf Hf Hf O Hf O O O Hf O O Hf Hf Hf O O O O O O Hf O O Hf O O O O O O O O O O Hf O O Hf Hf O O O O O O O Nd O In O In O Nd Nd O Nd O Nd O Nd O O O", "tags": "00001001110001000001110011011001110110111000011011000011100110111100100022121212221221212222211121112112212222112212212112211122222111111211111111111111111111111111", "positions_angstrom": [[8.664, 9.329, 6.351], [10.185, 8.838, 6.29], [7.684, 6.596, 6.204], [7.259, 2.282, 8.63], [8.813, 8.423, 11.252], [2.057, 10.131, 6.272], [5.978, 1.662, 7.836], [3.514, 5.874, 11.865], [5.36, 7.855, 11.923], [1.901, 1.809, 9.221], [9.453, 3.037, 5.357], [3.985, 9.291, 7.747], [4.941, 5.082, 6.377], [0.605, 0.745, 9.076], [10.035, 4.465, 7.606], [1.264, 8.725, 8.336], [8.048, 9.364, 7.871], [1.68, 3.224, 8.403], [7.469, 8.053, 8.67], [5.51, 10.592, 12.499], [3.739, 7.369, 9.827], [1.856, 10.046, 12.258], [6.226, 5.941, 5.861], [8.746, 0.332, 5.74], [5.443, 4.502, 9.342], [4.59, 6.699, 11.064], [8.416, 2.32, 7.514], [7.703, 2.498, 11.565], [4.722, 3.273, 9.96], [5.539, 1.998, 6.29], [4.389, 0.881, 6.02], [0.805, 7.243, 17.358], [2.006, 8.538, 12.891], [7.553, 1.743, 10.087], [3.386, 0.126, 7.061], [2.271, 2.041, 10.732], [0.17, 5.117, 9.889], [2.026, 5.938, 6.224], [6.402, 2.708, 12.433], [5.83, 9.402, 11.518], [7.024, 3.98, 8.862], [6.88, 1.986, 5.367], [7.811, 8.13, 5.602], [4.512, 8.522, 9.048], [0.859, 4.606, 8.52], [8.561, 1.362, 12.375], [9.888, 1.144, 13.318], [1.22, 8.806, 6.714], [2.828, 5.414, 13.264], [5.734, 5.712, 10.412], [9.922, 4.499, 5.977], [8.8, 5.603, 5.582], [1.813, 5.718, 7.825], [5.887, 7.891, 8.529], [2.694, 8.203, 14.326], [10.216, 2.625, 13.867], [8.151, 7.39, 10.053], [4.932, 5.23, 7.98], [3.539, 5.602, 5.759], [1.999, 9.706, 10.668], [0.405, 0.239, 12.453], [0.9, 5.006, 5.461], [5.055, 9.659, 10.104], [0.789, 9.701, 9.587], [9.94, 9.14, 10.31], [9.233, 7.637, 12.562], [4.967, 3.49, 6.066], [1.839, 7.519, 5.971], [2.912, 0.452, 13.055], [8.409, 1.913, 5.943], [7.998, 6.759, 7.818], [3.024, 1.074, 8.305], [6.356, 5.57, 21.543], [7.468, 3.82, 21.252], [4.798, 3.924, 15.406], [10.189, 0.318, 21.055], [0.704, 4.13, 17.253], [7.798, 2.071, 23.066], [8.778, 9.047, 19.282], [4.989, 2.067, 23.018], [10.188, 3.813, 21.051], [3.692, 0.317, 22.642], [1.272, 5.249, 13.142], [2.219, 0.316, 21.25], [7.469, 0.322, 21.253], [7.354, 9.187, 17.791], [1.104, 2.067, 21.532], [3.513, 5.44, 19.044], [1.106, 9.067, 21.534], [2.547, 9.068, 23.064], [2.547, 2.07, 23.058], [8.944, 3.817, 22.64], [1.106, 5.566, 21.533], [10.138, 4.001, 18.957], [5.86, 5.614, 15.183], [6.096, 7.48, 17.409], [6.357, 9.071, 21.541], [6.019, 0.297, 17.333], [9.944, 7.343, 18.915], [8.9, 5.662, 18.934], [4.94, 0.32, 21.058], [4.727, 7.231, 18.932], [2.102, 8.96, 17.614], [8.943, 0.32, 22.641], [7.8, 5.568, 23.069], [7.147, 2.052, 17.5], [10.241, 2.068, 23.011], [4.99, 5.569, 23.017], [2.218, 7.317, 21.251], [6.353, 2.07, 21.542], [3.351, 4.432, 16.511], [0.292, 2.043, 19.253], [3.692, 7.316, 22.643], [3.69, 3.817, 22.642], [10.097, 10.632, 18.97], [10.186, 7.316, 21.051], [4.99, 9.067, 23.014], [3.433, 10.434, 17.062], [2.547, 5.567, 23.063], [0.614, 10.407, 17.271], [1.894, 1.765, 15.388], [8.946, 7.318, 22.642], [7.8, 9.074, 23.068], [6.222, 2.133, 19.39], [2.104, 5.609, 17.601], [4.113, 8.979, 14.621], [4.939, 7.318, 21.058], [10.242, 5.566, 23.008], [4.939, 3.818, 21.059], [2.219, 3.819, 21.246], [10.242, 9.063, 23.01], [7.182, 8.986, 15.38], [3.532, 9.033, 19.147], [6.076, 9.09, 19.382], [9.386, 0.21, 14.553], [4.575, 0.303, 18.851], [0.923, 5.625, 19.406], [7.468, 7.321, 21.258], [4.729, 3.779, 18.998], [3.312, 0.602, 15.165], [5.83, 3.681, 17.23], [0.887, 9.006, 19.385], [7.549, 2.35, 15.566], [1.661, 8.804, 15.405], [3.11, 6.623, 14.36], [4.805, 1.863, 14.86], [8.728, 7.729, 17.199], [7.633, 5.516, 16.999], [8.485, 3.934, 11.338], [8.65, 5.205, 9.652], [8.569, 0.551, 17.673], [5.478, 7.634, 15.417], [3.408, 7.292, 17.24], [9.664, 4.855, 13.294], [4.146, 2.263, 12.026], [6.022, 5.57, 19.375], [9.574, 8.199, 15.127], [9.023, 5.947, 15.1], [6.928, 0.625, 14.314], [7.476, 9.365, 11.357], [10.393, 2.02, 16.243], [3.688, 4.085, 13.631], [3.676, 2.094, 18.913], [8.659, 3.345, 17.78]]}, "notes_on_the_results": {"known_limit": "Where our DFT code holds a lanthanide's 4f shell in the core, it uses pslibrary's PAW files with an added f projector. That projector was set by agreement with VASP, so a repeat in VASP isn't wholly independent. "}, "run_times": ["melt and quench of 2 cells with the learned potential PET-MAD, 64 runs (164 atoms): 2,383 to 6,488 s each on 4 vCPUs (AMD EPYC, Intel Xeon).", "r²SCAN relaxation in our DFT code, 128 runs (164 atoms): 178 to 1,226 s each on 16 vCPUs (AMD EPYC, Intel Xeon).", "HSE06 single point in our DFT code, 4 runs (164 atoms): 500 to 1,017 s each on 16 vCPUs (AMD EPYC, Intel Xeon)."]}